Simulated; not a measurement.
{"formula": "K3La2YO6", "space_group": "C2/m", "property": "refractive index and optical absorption", "method": {"name": "r²SCAN by independent particles, moved to HSE06's gap, without excitons, local fields, phonons or spin–orbit coupling", "program": "dft", "known_error": "In our tests on 54 crystals with direct gaps over 1.2 eV, it missed the refractive index measured below the gap by 3% on average, while Abbe numbers were about a quarter too high, and absorption near the edge was often only half the measured."}, "notes": ["r²SCAN misplaces the f levels of La, so the transitions from or to them are unreliable.", "Coordinates of k are in the reciprocal axes of the conventional cell.", "The remaining notes are on the crystal's structure and ground state.", "The gap in r²SCAN is typically 20 to 30% too narrow, by our tests."], "structure": {"cell": {"a": 6.284, "b": 10.889, "c": 6.556, "beta": 108.62}, "sites": [["K", "2a", 0, 0, 0], ["K", "4g", 0, 0.3367, 0], ["La", "4h", 0, 0.1668, 0.5], ["Y", "2d", 0, 0.5, 0.5], ["O", "4i", 0.2451, 0, 0.6902], ["O", "8j", 0.2226, 0.3409, 0.6911]], "relaxed_in": "r²SCAN", "starting_structure": "a calculated one from the Alexandria database"}, "values": {"refractive_index_at_long_wavelengths": 1.82, "electronic_permittivity": 3.33, "refractive_index_at_589_nm": 1.85, "refractive_index_at_589_nm_by_polarisation": {"perpendicular to the ab plane": 1.79, "along a": 1.88, "along b": 1.89}, "birefringence_at_long_wavelengths": 0.085, "birefringence_at_589_nm": 0.092, "abbe_number": 38, "onset_of_direct_absorption_at_1_per_μm_eV": 5.34, "onset_above_band_gap_eV": 0.1, "onset_of_direct_absorption_at_10_per_μm_eV": 5.75, "direct_absorption_at_589_nm_per_μm": 0, "efficiency_of_an_ideal_solar_cell_0.5_μm_thick_by_direct_absorption_percent": 0.0}, "ground_state": {"method": "r²SCAN", "program": "dft", "energy_above_hull_meV_per_atom": 9, "magnetic_order": "none"}, "notes_on_the_results": {"notes": ["Every transition is moved up by 1.02 eV, which makes the least direct gap 5.31 eV, as in HSE06. The band gap in HSE06 is 5.24 eV, and without phonons nothing is absorbed between the two.", "The transition across r²SCAN's least direct gap, at the zone-boundary point k = (0, 1, 0), is weak: its Kane energy 2|p|²/m is 0.57 eV, as a mean over polarisations. The first transition at that point whose mean Kane energy is 1 eV or more lies 2.55 eV higher.", "Some polarisation reaches 1 per μm at 5.32 eV, and at 5.53 eV all of them do, a spread of 0.21 eV. The first polarisation lies along b and the last nearly perpendicular to the ab plane, 90° apart.", "Up to 12 eV, the mean ε₂, smoothed by 0.1 eV, has peaks of 4.5 at 7.9 eV and 4.7 at 10.3 eV.", "The onsets share the error of HSE06's gap. In our tests on crystals other than halides to which it gave 4 to 6 eV, HSE06 missed 14 measured band gaps by 0.4 eV on average, nearly always too narrow, and 28 edges of absorption by as much, either way."]}, "run_times": {"this_property": ["HSE06 single point with band energies (12 atoms, 3×3×3 k-mesh, bands at 6 k-points): 10 s on 16 vCPUs (AMD EPYC).", "r²SCAN single point with independent-particle optics (12 atoms, 100 k-points, 120 bands, k·p interpolation between the k-points): 30 s on 4 vCPUs (AMD EPYC).", "r²SCAN single point with independent-particle optics (12 atoms, 100 k-points, 1 k-point for the optics, 53 empty bands): 9 s on 4 vCPUs (AMD EPYC).", "Together these used 5.3 vCPU-minutes."]}}